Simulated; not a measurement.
{"formula": "Gd5V2O12", "space_group": "C2", "property": "surface energy and band edges", "of": {"face": "(1 1 -2)", "terminations": ["O, with VO4 at 0.29 Å, O at 0.60 Å and 5 Gd at 1.08 Å beneath it as cut", "O, with 4 O at 0.36 Å beneath it as cut"]}, "method": {"name": "r²SCAN+U (U = 1 eV on V) on a slab", "program": "dft"}, "notes": ["The cut breaks 12.4 Gd–O (2.31 to 2.46 Å) and 2.5 V–O (1.91 to 2.12 Å) bonds per nm², for the two new faces together.", "The slab's two sides differ, so its energy and stress are their means, and any pair of numbers is in the order of the terminations.", "With a U, the d or f electrons at a face may have several states, and no other was sought.", "The slab is bare and stoichiometric. A learned potential (PET-OMat, with Tb for Gd) chose its cut.", "The remaining notes are on the crystal's structure and ground state.", "In our tests on oxides, the gap in r²SCAN with a U missed measured ones by 0.5 eV on average, and was about as often too wide as too narrow.", "r²SCAN+U can choose the wrong magnetic order, or give one to a crystal that really has none."], "caution": "Some of these results are doubtful; see the notes after them.", "values": {"mean_surface_energy_J_per_m2": null, "ionisation_energy_eV": null, "electron_affinity_eV": null}, "structure": {"cell": {"a": 12.257, "b": 5.861, "c": 7.372, "beta": 107.47}, "sites": [["Gd", "2a", 0, 0, 0], ["Gd", "4c", 0.1906, 0.5014, 0.3321], ["Gd", "4c", 0.1925, 0.5026, 0.8575], ["V", "2b", 0, 0.2664, 0.5], ["V", "2b", 0, 0.793, 0.5], ["O", "4c", 0.0003, 0.5059, 0.3245], ["O", "4c", 0.0011, 0.9885, 0.6803], ["O", "4c", 0.1535, 0.251, 0.0773], ["O", "4c", 0.1544, 0.7509, 0.078], ["O", "4c", 0.1563, 0.7408, 0.577], ["O", "4c", 0.1563, 0.2549, 0.5768]], "relaxed_in": "r²SCAN+U (U = 1 eV on V)", "starting_structure": "a guess, made by putting other elements into another crystal's structure, and relaxing or resizing it with learned potentials", "slab": {"atoms": 114, "thickness_A": 18.7, "surface_cell": {"a": 6.79, "b": 11.92, "gamma": 91.2}}}, "ground_state": {"method": "r²SCAN+U", "program": "dft", "energy_above_hull_meV_per_atom": 8, "magnetic_order": "ferrimagnetic", "kind_of_order_is_decided_in_this_method": false}, "notes_on_the_results": {"notes": ["Those differ slightly, which adds to the error of any difference between the runs, and can by itself fail a check.", "As cut, the slab has an electric field inside, from a polar cut or from charge that passes between its sides, and it wasn't relaxed. Another termination of this face needn't have one. Such a field tilts a slab's levels, and makes its energy depend on its thickness. So its figures are unreliable, and none is given as a value.", "The remaining notes are on the crystal's structure and ground state.", "The magnetic order is undecided, since the lowest states are too close to rank with confidence."], "on_the_method": {"known_error": "None applies, since it gives no value."}}, "run_times": {"this_property": ["The learned potential PET-OMat, first guess at the structure, which DFT may not use (19 atoms): 20 s on 4 vCPUs (AMD EPYC).", "The learned potential PET-OMat, screening and relaxations of candidate slabs, 5 runs (at most 96 atoms): from 68 s (1 face) to 5.5 min (14 faces) on 16 vCPUs, summing to 16 min.", "r²SCAN+U single point, 17 runs (spin-polarised): from 25 s (19 atoms, 60 k-points) to 17 min (57 atoms, 64 k-points, cell with vacuum) on 16 vCPUs, summing to 83 min.", "r²SCAN+U single point, 4 runs (19 atoms, spin-polarised): from 47 s to 57 s (both of those: 48 k-points) on 4 vCPUs (AMD EPYC), summing to 3.6 min.", "r²SCAN+U single point, 3 runs (114 atoms, spin-polarised, cell with vacuum): from 15 min (40 k-points) to 81 min (32 k-points) on 32 vCPUs, summing to 1.9 h.", "r²SCAN+U single point, out of memory, 2 runs (spin-polarised, cell with vacuum): 10 s (114 atoms, 6 k-points) and 23 s (95 atoms, 56 k-points) on 32 vCPUs (AMD EPYC).", "r²SCAN+U single point, with its SCF unconverged (114 atoms, 6 k-points, spin-polarised, cell with vacuum): 3.4 h on 32 vCPUs (AMD EPYC).", "r²SCAN+U single point (114 atoms, 6 k-points, spin-polarised, cell with vacuum): 26 min on 32 vCPUs (AMD EPYC).", "r²SCAN+U relaxation in a fixed cell, 6 runs (spin-polarised): from 51 s (19 atoms, 60 k-points, 7 steps) to 5.0 min (76 atoms, 6 k-points, cell with vacuum, 6 steps) on 16 vCPUs (AMD EPYC), summing to 15 min.", "r²SCAN+U relaxation in a fixed cell (114 atoms, 15 k-points, spin-polarised, cell with vacuum, 7 steps): 15 min on 32 vCPUs (AMD EPYC).", "r²SCAN+U relaxation in a fixed cell (114 atoms, 6 k-points, spin-polarised, cell with vacuum, 18 steps): 2.9 h on 32 vCPUs (AMD EPYC).", "r²SCAN+U single point with band energies (114 atoms, 32 k-points, bands at 17 k-points, spin-polarised, cell with vacuum): 16 min on 32 vCPUs (AMD EPYC).", "r²SCAN+U single point with band energies (57 atoms, 12 k-points, bands at 29 k-points, spin-polarised, cell with vacuum): 3.1 min on 16 vCPUs (AMD EPYC).", "r²SCAN+U single point with band energies (19 atoms, 30 k-points, bands at 1 k-point, spin-polarised): 44 s on 4 vCPUs (AMD EPYC).", "HSE06 single point with band energies (19 atoms, 30 k-points, bands at 2 k-points, spin-polarised): 77 s on 16 vCPUs (AMD EPYC).", "HSE06 single point (38 atoms, 6 k-points, spin-polarised, cell with vacuum): 48 min on 16 vCPUs (AMD EPYC).", "Together these used 337 vCPU-hours.", "These runs were for 6 cuts of its faces together."]}}